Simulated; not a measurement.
{"formula": "CeMo6Se8", "space_group": "R-3", "property": "a calculation that gave no result", "of": {"calculation": "magnetocrystalline anisotropy", "settings": {"functional": "r2SCAN", "self-consistent": false}}, "method": {"name": "magnetocrystalline anisotropy, for the crystal as relaxed in r²SCAN", "program": "dft"}, "notes": ["The remaining notes are on the crystal's structure and ground state.", "r²SCAN leaves the 4f electron of trivalent Ce at the Fermi level, which can make an insulator a metal. A partly filled 4f shell has several states in r²SCAN, and a calculation can end in one that is up to 0.1 eV per atom above the lowest.", "r²SCAN can give a metal moments that are too large, or that the real one lacks, and can choose the wrong order."], "caution": "The crystal's structure or ground state is in some doubt; see the notes after the results.", "structure": {"cell": {"a": 9.557, "c": 12.01}, "sites": [["Ce", "3a", 0, 0, 0], ["Mo", "18f", 0.0154, 0.1678, 0.408], ["Se", "6c", 0, 0, 0.2416], ["Se", "18f", 0.0013, 0.6283, 0.7491]], "relaxed_in": "r²SCAN", "starting_structure": "a calculated one from the Materials Project"}, "ground_state": {"method": "r²SCAN", "program": "dft", "energy_above_hull_meV_per_atom": 0, "magnetic_order": "ferromagnetic", "kind_of_order_is_decided_in_this_method": false}, "notes_on_the_results": {"notes": ["The anisotropy is not settled, since the spins' response to spin–orbit coupling could not be solved.", "The remaining notes are on the crystal's structure and ground state.", "The magnetic order is undecided, since the lowest states are too close to rank with confidence.", "A distortion to a lower symmetry strains the crystal by up to 0.2% and shifts atoms by up to 0.01 Å, which is averaged out in the structure that is given."]}, "run_times": {"this_calculation": ["r²SCAN single point with force-theorem magnetic anisotropy, stopped by an error (15 atoms, 128 k-points, spin-polarised): 18 min on 16 vCPUs (AMD EPYC)."]}}